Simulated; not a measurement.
{"material": "amorphous SiO₂/largely crystalline HfO₂ with an oxide layer of 75% Ta and 25% Sr", "family": "dipole layers between amorphous silica and largely crystalline hafnia", "design": {"dopant": "Ta", "codopant": "Sr", "share": 25}, "added_cations_1e14_per_cm2": {"Sr": 1.81, "Ta": 5.44}, "method": "Learned potentials made this structure. NEP89 quenched the two films, and PET-MAD relaxed them, and then, with every mass set to 25 u, melted the middle of the stack at 5000 K, held it at 3200 K for 4.5 ps, cooled it to 1400 K in 9 ps and then to 100 K, and relaxed it. r²SCAN at 500 eV (PAW, Γ point, dipole correction) then relaxed it for up to 12 steps, towards 0.12 eV/Å. Atoms tagged 0 stayed where the potentials put them, and those tagged 2 moved as one body. The undoped stacks' and crystalline oxides' values were calculated beforehand in the DFT code, with the same PAW files. A threshold shift is the vacuum step of a blank, which is the same stack with a layer of HfO₂, less this stack's.", "check_against_measurements": "This method missed its check: for six elements, differences between mean shifts were 0.32 V off, where 0.25 was allowed and predicting no change gives 0.44. That supports a large change's direction, and not its size. The other quantities are unchecked. Measured with Sr alone, in other stacks: the most negative of five caps of unknown dose (Kirsch et al., Applied Physics Letters, 2008), whose shifts were 0.25 to 0.6 V in size (Sivasubramani et al., VLSI Symposium 2007).", "limits": "There is no silicon channel, gate metal or fixed charge, and the layer was put at the interface by hand. The potentials have no explicit long-range electrostatics. PET-MAD's energies favour large dipoles more than r²SCAN's do, so it probably exaggerates differences between layers. The slab's free faces can set its gap. The melt's height is fixed by an assumed volume for each oxide, which the added thickness mostly repeats.", "note": "This is one small glass. Its step scatters from glass to glass by 0.6 to 1.2 V, depending on the layer, so only the mean of many is a prediction. A state's shares are as the DFT code divides it among the atoms, and another division would give other shares.", "zero_of_the_shifts": "The blank only adds HfO₂ to HfO₂, which should shift nothing, yet its vacuum step lies 0.26 ± 0.05 V from that of the stack with no layer, for an unknown cause. So the zero of these shifts is unsure by about that much, and those from the blank were mostly more negative than the measured ones.", "threshold_shift_of_all_cells_V": {"mean": -0.465, "standard_error": 0.065, "cells": 127, "mean_from_the_stack_with_no_layer": -0.205}, "r2SCAN": {"vacuum_step_hafnia_less_silica_eV": 0.502, "slab_gap_eV": 2.578, "highest_filled_state_shares": {"Si": 0.0, "O": 0.96, "Hf": 0.04, "Ta": 0.0, "Sr": 0.0}, "lowest_empty_state_shares": {"Si": 0.01, "O": 0.37, "Hf": 0.04, "Ta": 0.58, "Sr": 0.0}, "threshold_shift_V": -2.046, "largest_force_left_eV_per_angstrom": 0.084, "dopants": {"Sr": {"effective_coordination_number": 4.01, "oxygen_bond_angstrom": 2.461, "share_of_its_oxygens_on_Si": 0.5, "share_of_its_oxygens_on_Hf": 0.38}, "Ta": {"effective_coordination_number": 5.31, "oxygen_bond_angstrom": 1.955, "share_of_its_oxygens_on_Si": 0.12, "share_of_its_oxygens_on_Hf": 0.72}}, "Si_O_Si_bridges": 44, "oxygens_on_one_Si": 8, "O_O_bonds": 0}, "structure_from_the_learned_potentials": {"cell_angstrom": [10.5, 10.5, 30.0], "elements": "Si O Si Si Si O O O O Si O O Si O O O O O Si O O Si O O Si Si O Si O Si O O O O Si O O Si O Si O O O Si Si O Si Si Si O Si O O O Si O O O O O O O O Si O O O O O Si O O Hf O Hf O O O O O O Hf O O O Hf Hf O Hf O O Hf Hf Hf O O Hf O Hf O O Hf Hf Hf O Hf O O O Hf O O Hf Hf Hf O O O O O O Hf O O Hf O O O O O O O O O O Hf O O Hf Hf O O O O O O O Ta O O Sr O Ta O Ta O Ta Ta O Sr O O O Ta O O O O O", "tags": "0000100111000100000111001101100111011011100001101100001110011011110010002212121222122121222221112111211221222211221221211221112222211111121111111111111111111111111111111", "positions_angstrom": [[8.664, 9.329, 6.459], [10.185, 8.838, 6.398], [7.684, 6.596, 6.312], [7.259, 2.282, 8.738], [7.744, 8.622, 11.882], [2.057, 10.131, 6.38], [5.978, 1.662, 7.944], [2.492, 6.01, 11.609], [3.57, 9.084, 12.981], [2.594, 2.273, 9.374], [9.453, 3.037, 5.465], [3.985, 9.291, 7.855], [4.941, 5.082, 6.485], [9.988, 9.976, 9.92], [10.035, 4.465, 7.714], [1.264, 8.725, 8.444], [8.048, 9.364, 7.979], [1.68, 3.224, 8.511], [7.469, 8.053, 8.778], [3.607, 0.992, 11.989], [3.592, 7.277, 9.639], [2.913, 1.803, 13.254], [6.226, 5.941, 5.969], [8.746, 0.332, 5.848], [5.082, 4.21, 9.359], [3.937, 6.376, 10.958], [8.416, 2.32, 7.622], [9.012, 0.471, 10.76], [4.01, 3.031, 9.612], [5.539, 1.998, 6.398], [4.389, 0.881, 6.128], [0.048, 6.105, 12.666], [0.516, 7.634, 10.668], [8.071, 1.523, 9.942], [3.386, 0.126, 7.169], [1.54, 1.958, 10.56], [0.545, 5.131, 10.107], [2.026, 5.938, 6.332], [7.837, 10.224, 11.614], [3.473, 9.936, 11.553], [6.635, 3.627, 9.442], [6.88, 1.986, 5.476], [7.811, 8.13, 5.711], [4.512, 8.522, 9.156], [0.859, 4.606, 8.628], [9.984, 1.042, 11.935], [0.462, 2.392, 11.746], [1.22, 8.806, 6.822], [0.914, 6.189, 11.262], [4.899, 5.096, 10.675], [9.922, 4.499, 6.085], [8.8, 5.603, 5.69], [1.813, 5.718, 7.933], [5.887, 7.891, 8.638], [10.075, 7.391, 13.565], [9.883, 3.52, 11.628], [6.713, 8.493, 13.106], [4.932, 5.23, 8.089], [3.539, 5.602, 5.867], [2.023, 9.695, 10.853], [1.517, 2.58, 12.96], [0.9, 5.006, 5.569], [4.604, 9.562, 10.436], [0.838, 9.037, 9.961], [7.745, 7.932, 10.396], [4.93, 7.184, 11.875], [4.967, 3.49, 6.174], [1.839, 7.519, 6.079], [4.496, 5.704, 14.151], [8.409, 1.913, 6.051], [7.998, 6.759, 7.926], [3.024, 1.074, 8.413], [6.278, 5.246, 23.009], [7.389, 3.496, 22.719], [5.156, 10.385, 20.373], [10.111, 10.493, 22.521], [8.249, 6.256, 19.722], [7.72, 1.747, 24.533], [9.683, 0.643, 16.212], [4.911, 1.743, 24.485], [10.11, 3.489, 22.517], [3.613, 10.493, 24.108], [2.327, 4.138, 16.127], [2.141, 10.492, 22.716], [7.391, 10.498, 22.719], [2.331, 8.41, 19.599], [1.026, 1.743, 22.998], [1.576, 10.232, 19.015], [1.028, 8.743, 23.001], [2.469, 8.744, 24.53], [2.468, 1.746, 24.524], [8.865, 3.493, 24.106], [1.028, 5.242, 22.999], [10.486, 10.5, 20.352], [4.271, 5.372, 17.105], [4.242, 1.034, 16.433], [6.278, 8.747, 23.007], [5.997, 7.501, 15.658], [4.462, 7.344, 17.173], [6.028, 4.931, 20.609], [4.862, 10.496, 22.525], [2.336, 4.805, 17.988], [4.121, 4.194, 15.313], [8.865, 10.495, 24.108], [7.722, 5.244, 24.535], [7.767, 6.818, 16.167], [10.163, 1.744, 24.477], [4.912, 5.245, 24.483], [2.14, 6.993, 22.717], [6.275, 1.746, 23.008], [3.578, 8.073, 15.31], [3.697, 9.071, 20.686], [3.614, 6.992, 24.109], [3.611, 3.493, 24.108], [7.538, 8.032, 19.409], [10.108, 6.992, 22.517], [4.912, 8.743, 24.48], [1.8, 9.693, 16.376], [2.468, 5.243, 24.529], [3.134, 3.804, 19.443], [5.812, 1.713, 20.957], [8.868, 6.994, 24.109], [7.722, 8.75, 24.534], [0.83, 1.788, 20.882], [0.048, 3.586, 20.372], [9.77, 1.292, 18.747], [4.86, 6.994, 22.524], [10.163, 5.241, 24.474], [4.86, 3.493, 22.525], [2.14, 3.495, 22.712], [10.164, 8.738, 24.477], [6.824, 0.358, 16.256], [0.809, 8.721, 20.854], [6.414, 8.876, 20.809], [7.903, 2.328, 17.287], [8.371, 0.034, 17.699], [0.954, 5.159, 20.852], [7.39, 6.997, 22.724], [4.78, 3.346, 20.386], [4.977, 7.576, 13.794], [6.023, 7.279, 18.35], [6.56, 0.272, 18.733], [2.535, 6.802, 18.344], [8.568, 3.569, 19.948], [7.512, 5.211, 14.718], [7.706, 5.122, 17.295], [5.806, 3.169, 16.054], [7.752, 3.56, 15.623], [5.931, 3.247, 18.689], [0.458, 3.821, 18.331], [8.239, 0.243, 14.196], [8.226, 8.462, 17.365], [2.262, 9.293, 14.657], [4.153, 1.171, 18.94], [5.84, 1.593, 17.38], [2.375, 0.6, 14.219], [7.348, 4.66, 19.192], [2.875, 0.376, 17.612], [1.624, 1.738, 17.112], [7.828, 4.204, 12.269], [9.162, 8.307, 12.596], [7.735, 2.568, 14.062], [3.964, 2.794, 13.887], [10.324, 2.26, 17.132], [9.326, 7.144, 14.95], [0.854, 8.358, 13.884], [9.693, 3.494, 15.837], [8.888, 9.578, 19.552], [3.742, 9.116, 18.016]]}, "structure_after_r2SCAN": {"cell_angstrom": [10.5, 10.5, 30.0], "elements": "Si O Si Si Si O O O O Si O O Si O O O O O Si O O Si O O Si Si O Si O Si O O O O Si O O Si O Si O O O Si Si O Si Si Si O Si O O O Si O O O O O O O O Si O O O O O Si O O Hf O Hf O O O O O O Hf O O O Hf Hf O Hf O O Hf Hf Hf O O Hf O Hf O O Hf Hf Hf O Hf O O O Hf O O Hf Hf Hf O O O O O O Hf O O Hf O O O O O O O O O O Hf O O Hf Hf O O O O O O O Ta O O Sr O Ta O Ta O Ta Ta O Sr O O O Ta O O O O O", "tags": "0000100111000100000111001101100111011011100001101100001110011011110010002212121222122121222221112111211221222211221221211221112222211111121111111111111111111111111111111", "positions_angstrom": [[8.664, 9.329, 6.459], [10.185, 8.838, 6.398], [7.684, 6.596, 6.312], [7.259, 2.282, 8.738], [7.956, 8.63, 11.837], [2.057, 10.131, 6.38], [5.978, 1.662, 7.944], [2.456, 5.98, 11.578], [3.758, 9.072, 13.005], [2.626, 2.284, 9.367], [9.453, 3.037, 5.465], [3.985, 9.291, 7.855], [4.941, 5.082, 6.485], [10.071, 10.049, 9.925], [10.035, 4.465, 7.714], [1.264, 8.725, 8.444], [8.048, 9.364, 7.979], [1.68, 3.224, 8.511], [7.469, 8.053, 8.778], [3.719, 0.958, 12.012], [3.57, 7.286, 9.617], [3.108, 1.719, 13.344], [6.226, 5.941, 5.969], [8.746, 0.332, 5.848], [5.097, 4.217, 9.356], [3.901, 6.376, 10.937], [8.416, 2.32, 7.622], [9.068, 0.526, 10.764], [4.048, 3.016, 9.565], [5.539, 1.998, 6.398], [4.389, 0.881, 6.128], [0.006, 6.185, 12.642], [0.539, 7.657, 10.646], [8.11, 1.557, 9.94], [3.386, 0.126, 7.169], [1.648, 1.959, 10.598], [0.47, 5.184, 10.062], [2.026, 5.938, 6.332], [7.897, 10.237, 11.594], [3.567, 9.906, 11.583], [6.645, 3.644, 9.395], [6.88, 1.986, 5.476], [7.811, 8.13, 5.711], [4.512, 8.522, 9.156], [0.859, 4.606, 8.628], [10.041, 1.095, 11.942], [0.631, 2.372, 11.832], [1.22, 8.806, 6.822], [0.887, 6.203, 11.236], [4.84, 5.09, 10.656], [9.922, 4.499, 6.085], [8.8, 5.603, 5.69], [1.813, 5.718, 7.933], [5.887, 7.891, 8.638], [10.229, 7.531, 13.556], [10.171, 3.597, 11.755], [6.958, 8.198, 12.984], [4.932, 5.23, 8.089], [3.539, 5.602, 5.867], [2.102, 9.665, 10.884], [1.67, 2.421, 13.067], [0.9, 5.006, 5.569], [4.657, 9.558, 10.418], [0.892, 9.066, 9.975], [7.897, 7.938, 10.354], [4.88, 7.192, 11.844], [4.967, 3.49, 6.174], [1.839, 7.519, 6.079], [4.987, 5.539, 14.077], [8.409, 1.913, 6.051], [7.998, 6.759, 7.926], [3.024, 1.074, 8.413], [6.886, 5.191, 23.022], [7.998, 3.441, 22.732], [5.743, 10.331, 20.403], [10.72, 10.438, 22.534], [8.797, 6.23, 19.705], [8.329, 1.692, 24.546], [10.214, 0.628, 16.195], [5.52, 1.688, 24.498], [10.718, 3.434, 22.53], [4.222, 10.438, 24.121], [2.817, 4.069, 16.162], [2.75, 10.437, 22.729], [8.0, 10.443, 22.732], [2.9, 8.348, 19.64], [1.635, 1.688, 23.011], [2.179, 10.195, 19.076], [1.636, 8.688, 23.014], [3.078, 8.689, 24.543], [3.077, 1.691, 24.537], [9.474, 3.438, 24.119], [1.636, 5.187, 23.012], [11.066, 10.442, 20.377], [4.784, 5.318, 17.063], [4.785, 0.934, 16.442], [6.887, 8.692, 23.02], [6.333, 7.502, 15.59], [4.923, 7.29, 17.155], [6.6, 4.871, 20.625], [5.47, 10.441, 22.538], [2.87, 4.756, 18.023], [4.598, 4.08, 15.337], [9.474, 10.44, 24.121], [8.331, 5.189, 24.548], [8.046, 6.831, 16.271], [10.772, 1.689, 24.49], [5.521, 5.19, 24.496], [2.749, 6.938, 22.73], [6.884, 1.691, 23.021], [3.871, 7.898, 15.292], [4.292, 9.0, 20.688], [4.223, 6.937, 24.122], [4.22, 3.438, 24.121], [8.102, 8.0, 19.384], [10.717, 6.937, 22.53], [5.52, 8.688, 24.493], [2.272, 9.579, 16.474], [3.077, 5.188, 24.542], [3.736, 3.728, 19.402], [6.397, 1.662, 20.962], [9.476, 6.938, 24.122], [8.33, 8.694, 24.547], [1.422, 1.728, 20.888], [0.641, 3.531, 20.411], [10.348, 1.235, 18.737], [5.469, 6.938, 22.537], [10.772, 5.186, 24.487], [5.469, 3.438, 22.538], [2.749, 3.44, 22.725], [10.772, 8.683, 24.49], [7.374, 0.321, 16.276], [1.386, 8.677, 20.875], [6.994, 8.812, 20.796], [8.426, 2.29, 17.333], [8.941, -0.001, 17.714], [1.58, 5.096, 20.838], [7.998, 6.942, 22.737], [5.354, 3.287, 20.415], [5.226, 7.443, 13.763], [6.647, 7.198, 18.168], [7.127, 0.2, 18.751], [3.088, 6.751, 18.361], [9.161, 3.533, 19.978], [7.942, 5.212, 14.834], [8.208, 5.055, 17.326], [6.289, 3.088, 16.083], [8.265, 3.553, 15.727], [6.497, 3.182, 18.717], [1.018, 3.755, 18.35], [8.731, 0.288, 14.225], [8.754, 8.452, 17.371], [2.56, 9.184, 14.716], [4.73, 1.093, 18.941], [6.37, 1.522, 17.419], [2.654, 0.516, 14.344], [7.921, 4.6, 19.228], [3.421, 0.301, 17.632], [2.182, 1.66, 17.127], [8.193, 4.408, 12.497], [9.421, 8.544, 12.567], [8.216, 2.614, 14.129], [4.19, 2.71, 13.925], [10.893, 2.226, 17.142], [9.444, 7.366, 14.915], [1.112, 8.313, 13.901], [10.206, 3.477, 15.88], [9.484, 9.509, 19.547], [4.296, 9.045, 18.017]]}, "run_times": ["melt and quench of 2 cells with the learned potential PET-MAD, 64 runs (169 atoms): 2,132 to 3,980 s each on 4 vCPUs (AMD EPYC, Intel Xeon).", "r²SCAN relaxation, 128 runs (169 atoms): 130 to 752 s each on 16 vCPUs (AMD EPYC, Intel Xeon).", "HSE06 single point, 4 runs (169 atoms): 419 to 652 s each on 16 vCPUs (AMD EPYC)."]}